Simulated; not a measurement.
{"formula": "Rb2NaRhH6", "space_group": "P-3m1", "property": "orbital make-up of the electronic states", "method": {"name": "r²SCAN, with Löwdin's projections of the states", "program": "our DFT code", "known_error": "In our tests on 61 crystals, our DFT code and VASP agreed within 0.05 eV on a centre and 1 point on a share nine times in ten, but another choice of orbitals often changes a share by 10 to 60% of itself, and typically moves a centre by 0.1 eV, or by 0.3 for an early metal's d and 0.7 for a metal's p."}, "notes": ["Our DFT code projects the states on free atoms' orbitals, made orthogonal by Löwdin's method, and our own script averages over energy, so counts and shares are approximate.", "A shell's centre is the mean energy of the middle 80% of its filled states, over all its element's atoms, and its marks are the means around their 10% and 90% points. Its count includes its share of the bonds, so a formally empty shell has one too.", "Energies are from the valence-band top, and states are counted down to −12 eV, or −17 for Rb 4p. A shell may have gaps between its marks, so its centre is a mean and needn't be a level. Weight in a distant band can pull a mark far out, and the centre too.", "The shares of the highest filled and the lowest empty state are means over any states that are degenerate with them. Those within 0.3 eV can differ, since a flatter band nearby can outweigh that state.", "These states are calculated without spin–orbit coupling, which would split Rb 4p.", "The remaining notes are on the crystal's structure and ground state.", "The gap in r²SCAN is typically 20 to 30% too narrow, by our tests."], "caution": "Some of these results are doubtful; see the notes after them.", "values": {"filled_shells": {"Rb 4p": {"electrons_per_atom": 6.0, "centre_eV": -10.18, "lower_mark_eV": -10.3, "upper_mark_eV": -10.0}, "Rh 4d": {"electrons_per_atom": 8.4, "centre_eV": -0.89, "lower_mark_eV": -3.4, "upper_mark_eV": 0.0}, "H 1s": {"electrons_per_atom": 1.3, "centre_eV": -1.79, "lower_mark_eV": -4.0, "upper_mark_eV": -0.7}}, "shares_within_0.3_eV_of_the_valence_band_top_percent": {"Rh 4d": 97, "H 1s": 1, "the rest": 2}, "shares_within_0.3_eV_of_the_conduction_band_bottom_percent": {"H 1s": 29, "Rh 4d": 20, "the rest": 51}, "shares_of_the_highest_filled_state_percent": {"Rh 4d": 99, "the rest": 1}, "shares_of_the_lowest_empty_state_percent": {"H 1s": 26, "Rh 4d": 21, "the rest": 52}}, "structure": {"cell": {"a": 6.067, "c": 5.594}, "sites": [["Rb", "2d", "1/3", "2/3", 0.3229], ["Na", "1a", 0, 0, 0], ["Rh", "1b", 0, 0, 0.5], ["H", "6i", 0.1309, 0.8691, 0.6708]], "relaxed_in": "r²SCAN", "starting_structure": "a calculated one from the Alexandria database"}, "ground_state": {"method": "r²SCAN", "program": "our DFT code", "energy_above_hull_meV_per_atom": 0, "magnetic_order": "none"}, "notes_on_the_results": {"notes": ["The highest energy at which Rb 4p holds most of the states is −9.95 eV, and the next band begins 5.40 eV above that.", "The rest of the states lies in shells that aren't named, such as most elements' outer s, or in no orbital, as between the atoms. At the conduction-band bottom it is so large that the named shells are a poor description. Most metals' empty p shells aren't projected on, so their neighbours' counts and shares take in part of that weight."]}, "run_times": {"this_property": ["Our DFT code, r²SCAN single point with density of states (10 atoms, 5×5×5 k-mesh, 1,210-point k-mesh for the density of states): 5 s on 16 vCPUs (AMD EPYC)."]}}